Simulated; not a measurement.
{"formula": "Li2CaRhF8", "space_group": "Cmmm", "property": "band gap", "method": {"name": "HSE06, without phonons or spin–orbit coupling", "program": "dft", "known_error": "In our one test on a magnet of a 4d or 5d metal HSE06's gap was about 2 eV wider than the measured one, and in 44 magnetic insulators of 3d metals it missed by 0.7 eV on average."}, "notes": ["Whether the gap is direct is judged in the zone of the magnetic cell, which is twice as large as the crystal's primitive cell and folds its bands.", "An atomic sphere holds only a third to three quarters of a 4d or 5d ion's spin.", "The remaining notes are on the crystal's structure and ground state.", "r²SCAN can choose the wrong magnetic order, or give one to a crystal that really has none."], "caution": "The crystal's structure or ground state is in some doubt; see the notes after the results.", "structure": {"cell": {"a": 6.438, "b": 6.843, "c": 6.671}, "sites": [["Li", "4k", 0, 0, 0.2142], ["Ca", "2b", 0.5, 0, 0], ["Rh", "2c", 0.5, 0, 0.5], ["F", "4i", 0, 0.1837, 0], ["F", "4j", 0, 0.2246, 0.5], ["F", "8o", 0.2966, 0, 0.2854]], "relaxed_in": "r²SCAN", "starting_structure": "a calculated one from the Alexandria database"}, "values": {"band_gap_eV": 2.33, "gap_type": "indirect", "least_direct_gap_eV": 2.36, "sizes_of_the_largest_moments_within_atomic_spheres_μB": {"Rh": 0.59}}, "ground_state": {"method": "r²SCAN", "program": "dft", "energy_above_hull_meV_per_atom": 76, "band_gap_eV": 0.5, "magnetic_order": "antiferromagnetic", "kind_of_order_is_decided_in_this_method": false}, "notes_on_the_results": {"notes": ["The remaining notes are on the crystal's structure and ground state.", "The magnetic order is undecided, since the lowest states are too close to rank with confidence.", "The gap depends on the order: in r²SCAN and on the same k-points, another state, with a net moment of 1.0 μB per formula unit, has a gap that is 0.12 eV narrower.", "The ground state leaves out spin–orbit coupling, which is strong on Rh, and can change or remove the moments, and with them the order and any gap."]}, "run_times": {"this_property": ["HSE06 single point with band energies (24 atoms, 32 k-points, bands at 3 k-points, spin-polarised): 29 s on 16 vCPUs (AMD EPYC)."]}}